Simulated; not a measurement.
{"formula": "Pr2Ti2O5S2", "space_group": "I4/mmm", "property": "surface energy and band edges", "of": {"face": "(1 0 7)", "termination": "S, with PrO at 1.93 Å, Ti at 2.24 Å, S at 2.53 Å, O at 3.18 Å, O at 3.59 Å, O at 4.01 Å, PrO at 4.46 Å and Ti at 4.77 Å beneath it as cut"}, "method": {"name": "r²SCAN on a slab, with HSE06 for the band edges that are marked so", "program": "our DFT code", "known_error": "In our tests on ten faces, ionisation energies were on average 0.4 eV off in HSE06 and 0.8 in r²SCAN, and up to 1.1 and 1.7 too low (MgO), and seven faces' affinities 0.3 and 0.4 eV off on average, and up to 0.9 and 1.2; the surface energy is untested."}, "notes": ["The band edges are the crystal's own, and leave out the face's states in the gap.", "The cut isn't flat, but goes round some atoms.", "The cut breaks 14.5 Pr–S (2.87 to 3.10 Å), 2.9 Pr–O (2.53 Å) and 2.9 Ti–O (1.98 Å) bonds per nm², for the two new faces together.", "The band edges leave out the 4f levels of Pr, which may really lie in the gap and set the ionisation energy or the affinity.", "The slab is bare and stoichiometric. A learned potential (PET-OMat) chose its cut and starting positions, from which r²SCAN relaxed it, with its middle held. A reconstruction may have been missed.", "The remaining notes are on the crystal's structure and ground state.", "Pr is calculated as trivalent, with its 4f electrons held in the core, so their moment and levels are left out. Its PAW file is pslibrary's, regenerated with an added f projector that was set by agreement with VASP.", "Pr's filled 4f level can really lie above the anions' bands, and narrow the gap greatly.", "The gap in r²SCAN is typically 20 to 30% too narrow, by our tests."], "caution": "Some of these results are doubtful; see the notes after them.", "values": {"surface_energy_J_per_m2": 0.88, "ionisation_energy_eV": 6.62, "electron_affinity_eV": 5.39, "ionisation_energy_hse06_eV": 7.06, "electron_affinity_hse06_eV": 5.0, "gap_at_face_eV": 0.92, "filled_surface_states_above_valence_top_eV": 0.31, "tensile_surface_stress_averaged_over_directions_N_per_m": 0.2, "outer_atoms_move_out_from_slab_middle_A": {"S": -0.49}}, "structure": {"cell": {"a": 3.866, "c": 23.421}, "sites": [["Pr", "4e", 0, 0, 0.3351], ["Ti", "4e", 0, 0, 0.0765], ["O", "2a", 0, 0, 0], ["O", "8g", 0, 0.5, 0.0949], ["S", "4e", 0, 0, 0.2029]], "relaxed_in": "r²SCAN", "starting_structure": "a measured one from the Crystallography Open Database", "slab": {"atoms": 77, "thickness_A": 17.7, "surface_cell": {"a": 3.87, "b": 18.0, "gamma": 96.2}}}, "ground_state": {"method": "r²SCAN", "program": "our DFT code", "energy_above_hull_meV_per_atom": 0, "magnetic_order_without_4f_moments": "none"}, "notes_on_the_results": {"notes": ["The surface stress isn't converged with thickness: a thinner slab gives -0.2 N/m."]}, "run_times": {"this_property": ["The learned potential PET-OMat, first guess at the structure, which DFT may not use (11 atoms): 9 s on 4 vCPUs (Intel Xeon).", "The learned potential PET-OMat, screening and relaxations of candidate slabs, 3 runs (at most 128 atoms): from 69 s (1 face) to 5.8 min (12 faces) on 16 vCPUs (AMD EPYC), summing to 9.8 min.", "Our DFT code, r²SCAN relaxation in a fixed cell (11 atoms, 25 k-points, cell with vacuum, 4 steps): 11 s on 4 vCPUs (Intel Xeon Platinum 8375C).", "Our DFT code, r²SCAN relaxation in a fixed cell, 4 runs (cell with vacuum): from 9 s (22 atoms, 25 k-points, 3 steps) to 96 s (77 atoms, 5 k-points, 10 steps) on 16 vCPUs (Intel Xeon), summing to 4.0 min.", "Our DFT code, r²SCAN single point, 6 runs: from 8 s (11 atoms, 16 k-points, cell with vacuum) to 29 s (11 atoms, 108 k-points) on 4 vCPUs (Intel Xeon), summing to 1.8 min.", "Our DFT code, r²SCAN single point, 4 runs (cell with vacuum): from 14 s (55 atoms, 4 k-points) to 86 s (77 atoms, 12 k-points) on 16 vCPUs, summing to 2.9 min.", "Our DFT code, r²SCAN single point with band energies, 2 runs (cell with vacuum): 13 s (22 atoms, 36 k-points, bands at 23 k-points) and 3.8 min (77 atoms, 12 k-points, bands at 24 k-points) on 16 vCPUs (Intel Xeon).", "Our DFT code, r²SCAN single point with band energies, 2 runs (11 atoms, bands at 1 k-point): 10 s (49 k-points) and 11 s (147 k-points) on 4 vCPUs (Intel Xeon).", "Our DFT code, HSE06 single point with band energies (11 atoms, 147 k-points, bands at 2 k-points): 2.1 min on 16 vCPUs (AMD EPYC).", "Our DFT code, HSE06 single point, 2 runs (cell with vacuum): 46 s (11 atoms, 16 k-points) and 43 min (55 atoms, 4 k-points) on 16 vCPUs.", "Together these used 18 vCPU-hours.", "These runs were for 3 cuts of its faces together."]}}